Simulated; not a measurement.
{"formula": "Na2US3", "space_group": "C2/m", "property": "relaxed structure and formation energy", "method": {"name": "r²SCAN", "program": "dft", "known_error": "On compounds of Pa to Cm in our tests, with or without rVV10, it missed over 50 measured formation enthalpies by 0.07 to 0.08 eV per atom and 147 volumes by 2.2% on average."}, "notes": ["A learned potential took the relaxation's first steps, and DFT finished it. No distortion of lower symmetry was looked for, except any that an order of spins or orbitals brings, so the crystal may be unstable against one.", "The values with spin–orbit coupling rest on a further run, with no atom moved and the spins started along c. All the others leave it out. With Pa to Cm we haven't tested the coupling's effect on the formation energy, which can differ much between functionals.", "The hull is built from a list of measured and predicted phases of these elements, in the same method. Most of those were relaxed by a learned potential and then loosely by DFT, which in a few left the potential's cell as it was.", "In our tests the cohesive energies of Th to Cm missed by up to 1 eV per atom.", "A label such as Na1 counts that element's sites, in the structure's order.", "The formation energy is relative to bcc Na, α-U and orthorhombic S₈.", "Our list of phases has no other structure of this formula, so none was compared.", "A partly filled 5f shell has several states in r²SCAN, and a calculation can end in one that is up to 0.1 eV per atom above the lowest, with another gap and another ranking of the magnetic orders.", "The moments on uranium are the spins alone, without the orbital moment, which opposes the spin and is usually as large or larger. The real moments on uranium, and their order, may be quite different, or they may vanish.", "Uranium has no stable isotope, so this crystal is radioactive.", "Its two gaps alone don't show whether spin–orbit coupling has inverted the bands.", "r²SCAN can give a metal moments that are too large, or that the real one lacks, and can choose the wrong order."], "caution": "Some of these results are doubtful; see the notes after them.", "structure": {"cell": {"a": 6.991, "b": 12.101, "c": 6.979, "beta": 109.66}, "sites": [["Na", "2a", 0, 0, 0], ["Na", "2d", 0, 0.5, 0.5], ["Na", "4g", 0, 0.3401, 0], ["U", "4h", 0, 0.1673, 0.5], ["S", "4i", 0.2219, 0, 0.7308], ["S", "8j", 0.2449, 0.1779, 0.2708]], "relaxed_in": "r²SCAN", "before_relaxation": {"source": "a calculated one from the Materials Project", "space_group": "C2/m", "cell": {"a": 6.98, "b": 12.08, "c": 6.969, "beta": 109.67}, "sites": [["Na", "2a", 0, 0, 0], ["Na", "2d", 0, 0.5, 0.5], ["Na", "4g", 0, 0.3401, 0], ["U", "4h", 0, 0.1673, 0.5], ["S", "4i", 0.2226, 0, 0.731], ["S", "8j", 0.2451, 0.1777, 0.2707]]}}, "values": {"formation_energy_eV_per_atom": -1.719, "energy_above_hull_meV_per_atom": 0, "cohesive_energy_eV_per_atom": 4.47, "band_gap_eV": 0.0, "states_at_fermi_level_per_eV_per_atom": 0.16, "unenhanced_sommerfeld_coefficient_mJ_per_K2_per_mol_of_atoms": 0.37, "density_g_per_cm3": 4.54, "volume_Å3_per_atom": 23.17, "magnetic_order": "ferromagnetic", "kind_of_order_is_decided_in_this_method": false, "net_moment_μB_per_formula_unit": 2.0, "formation_energy_with_spin_orbit_eV_per_atom": -1.723, "band_gap_with_spin_orbit_eV": 0.1, "dimensions_of_bonding": 3, "is_polar": false, "nearest_neighbours_Å": {"U–S": 2.71, "Na–S": 2.81}, "neighbours": {"Na1": "6 S (2 at 2.81 and 4 at 2.99 Å) [NaS₆ octahedron, angles 85 to 95°]", "Na2": "6 S at 2.91 Å [NaS₆ octahedron, angles 84 to 96°]", "Na3": "6 S (2 at 2.86, 2 at 2.93 and 2 at 3.01 Å) [NaS₆ octahedron, angles 83 to 97°]", "U": "6 S (4 at 2.71 and 2 at 2.72 Å) [US₆ octahedron, angles 84 to 92°]", "S1": "2 U at 2.72 Å and 4 Na (1 at 2.81, 1 at 2.91 and 2 at 2.93 Å)", "S2": "2 U at 2.71 Å and 4 Na at 2.86 to 3.01 Å"}, "shortest_distances_of_other_pairs_Å": {"Na–Na": 3.87}, "lowest_mixture_of_other_formulas": [{"formula": "Na3US4", "space_group": "P2/c", "share_of_atoms": 0.667, "formation_energy_eV_per_atom": -1.597, "structure_is_from": "Alexandria"}, {"formula": "NaUS2", "space_group": "R-3m", "share_of_atoms": 0.333, "formation_energy_eV_per_atom": -1.759, "structure_is_from": "our own calculations"}], "energy_above_that_mixture_meV_per_atom": -68}, "notes_on_the_results": {"notes": ["The states at the Fermi level are averaged over about 0.1 eV. Its bands overlap so little that this average may be what gives it most of them, so they and the Sommerfeld coefficient are only rough.", "The relaxed crystal is itself among the listed phases, one from the Materials Project, and the Materials Project or the COD lists a sample in its space group.", "The magnetic order is undecided, since the lowest states are too close to rank with confidence.", "It has no gap, as the valence and conduction bands overlap, by at least 0.03 eV. r²SCAN puts the filled 5f levels of uranium too high and the empty ones too low, which can close a gap, and then makes its magnetic order unreliable.", "Its bands, in r²SCAN, touch or overlap only slightly, and that functional can close a real gap."]}, "run_times": {"relaxation_and_ground_state": ["r²SCAN single point (12 atoms, 32 k-points, spin-polarised): 40 s on 4 vCPUs (AMD EPYC).", "r²SCAN single point, 19 runs: from 11 s (12 atoms, 192 k-points, light settings) to 5.7 min (48 atoms, 60 k-points, spin-polarised, light settings) on 16 vCPUs (AMD EPYC), summing to 24 min.", "r²SCAN relaxation (12 atoms, 160 k-points, spin-polarised, 7 steps): 2.5 min on 16 vCPUs (AMD EPYC).", "r²SCAN single point with band energies, 4 runs (12 atoms, 288 k-points, spin-polarised): from 43 s (bands at 34 k-points) to 74 s (bands at 230 k-points) on 16 vCPUs (AMD EPYC), summing to 4.0 min.", "r²SCAN single point with density of states (12 atoms, 80 k-points, 640-point k-mesh for the density of states, spin-polarised): 21 s on 16 vCPUs (AMD EPYC).", "r²SCAN+SOC single point with density of states (12 atoms, 80 k-points, 640-point k-mesh for the density of states): 3.0 min on 16 vCPUs (AMD EPYC).", "r²SCAN+SOC single point with band energies, 2 runs (12 atoms, 80 k-points): 1.8 min (bands at 19 k-points) and 5.8 min (with a search for the band edges over many further k-points) on 16 vCPUs (AMD EPYC).", "Together these used 11 vCPU-hours."]}}